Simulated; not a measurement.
{"formula": "K2Cu3MgF12", "space_group": "R-3m", "property": "electric field gradients and quadrupole couplings", "method": {"name": "r²SCAN", "program": "dft", "known_error": "In our tests on 74 crystals, none a known magnet or with a U, 83 quadrupole couplings lay typically 10% from the measured ones, but small ones can be far off, and in four salts with nearly degenerate d orbitals Fe's Mössbauer splittings were mostly 1.6 to 3 times too large."}, "notes": ["The gradients are for atoms at rest. Vzz is the tensor's principal value of largest size. A coupling is the size of eQVzz/h, for the isotope's tabulated quadrupole moment Q (Stone, IAEA, INDC(NDS)-0833, 2021). A site's number counts its element's sites in the structure's order.", "The remaining notes are on the crystal's structure and ground state.", "Without a U, r²SCAN can turn an insulating oxide or halide with moments into a metal.", "r²SCAN can give a metal moments that are too large, or that the real one lacks, and can choose the wrong order."], "caution": "Some of these results are doubtful; see the notes after them.", "structure": {"cell": {"a": 7.21, "c": 17.13}, "sites": [["K", "6c", 0, 0, 0.352], ["Cu", "9d", 0.5, 0, 0.5], ["Mg", "3a", 0, 0, 0], ["F", "18h", 0.1281, 0.8719, 0.1903], ["F", "18h", 0.1341, 0.8659, 0.9398]], "relaxed_in": "r²SCAN", "starting_structure": "a calculated one from the Alexandria database"}, "values": {"sites": {"K": {"Vzz_1e21_V_per_m2": -0.11, "asymmetry": 0.9, "isotope": "39K", "quadrupole_coupling_size_MHz": 0.155, "highest_NQR_line_MHz": 0.087}, "Cu": {"Vzz_1e21_V_per_m2": -9.23, "asymmetry": 0.2, "Vzz_axis": "towards a neighbouring F", "isotope": "63Cu", "quadrupole_coupling_size_MHz": 49.1, "highest_NQR_line_MHz": 24.7}, "Mg": {"Vzz_1e21_V_per_m2": 0.61, "asymmetry": 0.27, "isotope": "25Mg", "quadrupole_coupling_size_MHz": 2.95, "highest_NQR_line_MHz": 0.873}, "F1": {"Vzz_1e21_V_per_m2": 15.2, "asymmetry": 0.33}, "F2": {"Vzz_1e21_V_per_m2": 11.6, "asymmetry": 0.31}}}, "ground_state": {"method": "r²SCAN", "program": "dft", "energy_above_hull_meV_per_atom": 7, "magnetic_order": "ferrimagnetic", "kind_of_order_is_decided_in_this_method": false}, "notes_on_the_results": {"notes": ["At Cu, a coarser mesh of k-points changes the gradient by 8%.", "By Löwdin's projections, Cu's d orbitals hold 8.88 electrons, and dxy + dx²−y² − (dxz + dyz)/2 − dz² is −0.26, with z along the axis of Vzz. These counts move charge from anions to cations, so they compare only between sites with like neighbours, and to about 0.03 electron. A positive imbalance makes Vzz more positive, but uneven p orbitals, which aren't counted, often outweigh it.", "At K, Mg, F1 and F2, a coarser mesh of k-points may change the gradient by up to a quarter, or by 0.04 × 10²¹ V/m² where it is small.", "The gradients are those of the magnetic state, whose order, uneven filling of the orbitals or slight distortion can give a site a gradient or an asymmetry that the structure's symmetry forbids. Where it makes a site's atoms differ, the largest is given. Vzz runs from −9.23 to +4.90 at Cu, from +14.4 to +15.2 at F1 and from +10.9 to +11.6 at F2. An NQR line leaves out the hyperfine field of that order, which would split it.", "Where the asymmetry is near 1, Vzz's sign and axis say little.", "The remaining notes are on the crystal's structure and ground state.", "The magnetic order is undecided, since the lowest states are too close to rank with confidence.", "In its magnetic order, a distortion strains the crystal by up to 1.0% and shifts atoms by up to 0.05 Å, which is averaged out in the structure that is given.", "The ground state's Fermi level lies about 0.4 eV above a gap of about 0.7 eV, with 1 electron between them for every 18 atoms."]}, "run_times": {"this_property": ["r²SCAN single point with electric field gradients, 2 runs (18 atoms, spin-polarised): 68 s (9×9×9 k-mesh) and 1.8 min (7×7×7 k-mesh) on 16 vCPUs.", "r²SCAN single point (18 atoms, 484 k-points, spin-polarised): 48 s on 16 vCPUs (AMD EPYC).", "Together these used 59 vCPU-minutes."]}}